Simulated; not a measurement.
{"formula": "Ca2Ag2Au", "space_group": "C2/m", "property": "electric field gradients and quadrupole couplings", "method": {"name": "r²SCAN", "program": "dft", "known_error": "These runs use's own PAW data, which differ from the ground state's."}, "notes": ["The gradients are for atoms at rest. Vzz is the tensor's principal value of largest size. A coupling is the size of eQVzz/h, for the isotope's tabulated quadrupole moment Q (Stone, IAEA, INDC(NDS)-0833, 2021). A site's number counts its element's sites in the structure's order.", "Spin–orbit coupling is left out, which can move the gradients at and beside Au. In our tests it moved some heavy elements' by next to nothing, and Bi's in Bi₂Se₃ by over half."], "caution": "Some of these results are doubtful; see the notes after them.", "structure": {"cell": {"a": 10.727, "b": 4.2, "c": 11.587, "beta": 111.38}, "sites": [["Ca", "4i", -0.0003, 0, 0.3334], ["Ca", "4i", 0.1879, 0, 0.1165], ["Ag", "4i", 0.3552, 0, 0.4569], ["Ag", "4i", 0.4683, 0, 0.1066], ["Au", "4i", 0.2968, 0, 0.6836]], "relaxed_in": "r²SCAN", "starting_structure": "a calculated one from the Alexandria database"}, "values": {"sites": {"Ca1": {"Vzz_1e21_V_per_m2": 1.49, "asymmetry": 0.11, "isotope": "43Ca", "quadrupole_coupling_size_MHz": 1.47, "highest_NQR_line_MHz": 0.314}, "Ca2": {"Vzz_1e21_V_per_m2": 0.84, "asymmetry": 0.09, "isotope": "43Ca", "quadrupole_coupling_size_MHz": 0.826, "highest_NQR_line_MHz": 0.177}, "Ag1": {"Vzz_1e21_V_per_m2": -4.11, "asymmetry": 0.06}, "Ag2": {"Vzz_1e21_V_per_m2": -8.03, "asymmetry": 0.32}, "Au": {"Vzz_1e21_V_per_m2": -14.7, "asymmetry": 0.78, "Vzz_axis": "towards a neighbouring Ag", "isotope": "197Au", "quadrupole_coupling_size_MHz": 194, "highest_NQR_line_MHz": 106}}}, "ground_state": {"method": "r²SCAN", "program": "dft", "energy_above_hull_meV_per_atom": 46, "magnetic_order": "none"}, "notes_on_the_results": {"notes": ["By Löwdin's projections in the DFT code, Au's d orbitals hold 9.74 electrons, and dxy + dx²−y² − (dxz + dyz)/2 − dz² is 0.00, with z along the axis of Vzz. These counts move charge from anions to cations, so they compare only between sites with like neighbours, and to about 0.03 electron. A positive imbalance makes Vzz more positive, but uneven p orbitals, which aren't counted, often outweigh it.", "The gradient at Au is less sure than the known error says. Those of linear gold(I) were 11 to 38% too small, and those of square-planar gold(III) up to 1.9 mm/s off, most of all where the measured one is near zero.", "At Ca1, Ca2, Ag1 and Ag2, a coarser mesh of k-points may change the gradient by up to a quarter, or by 0.04 × 10²¹ V/m² where it is small."]}, "run_times": {"this_property": ["r²SCAN single point with electric field gradients (10 atoms, 1,800 k-points): 2.2 min on 16 vCPUs (Intel Xeon).", "r²SCAN single point with electric field gradients on a coarser k-mesh as a check (10 atoms, 800 k-points): 2.1 min on 4 vCPUs (Intel Xeon).", "r²SCAN single point (10 atoms, 400 k-points): 19 s on 16 vCPUs (AMD EPYC).", "Together these used 49 vCPU-minutes."]}}